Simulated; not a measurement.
{"formula": "C10H16N6S", "space_group": "P-1", "property": "orbital make-up of the electronic states", "method": {"name": "r²SCAN+rVV10, with Löwdin's projections of the states", "program": "our DFT code", "known_error": "In our tests on 61 crystals, our DFT code and VASP agreed within 0.05 eV on a centre and 1 point on a share nine times in ten, but another choice of orbitals often changes a share by 10 to 60% of itself, and typically moves a centre by 0.1 eV, or by 0.3 for an early metal's d and 0.7 for a metal's p."}, "notes": ["Our DFT code projects the states on free atoms' orbitals, made orthogonal by Löwdin's method, and our own script averages over energy, so counts and shares are approximate.", "A shell's centre is the mean energy of the middle 80% of its filled states, over all its element's atoms, and its marks are the means around their 10% and 90% points. Its count includes its share of the bonds, so a formally empty shell has one too.", "What a shell has below the lowest energy that is counted, as in the 2s bands of N, O and F, is left out, so its count can be short.", "Energies are from the valence-band top, and states are counted down to −12 eV. A shell may have gaps between its marks, so its centre is a mean and needn't be a level. Weight in a distant band can pull a mark far out, and the centre too.", "The shares of the highest filled and the lowest empty state are means over any states that are degenerate with them. Those within 0.3 eV can differ, since a flatter band nearby can outweigh that state.", "The rest of the states lies in shells that aren't named, such as most elements' outer s, or in no orbital, as between the atoms.", "The remaining notes are on the crystal's structure and ground state.", "In a crystal of molecules, the gap in r²SCAN+rVV10 was typically 35 to 45% narrower than by G₀W₀ in our tests."], "structure": {"cell": {"a": 7.43, "b": 8.169, "c": 10.068, "alpha": 103.6, "beta": 102.48, "gamma": 92.11}, "sites": [["C", "2i", 0.0033, 0.2805, 0.1403], ["C", "2i", 0.0974, 0.0964, 0.7453], ["C", "2i", 0.109, 0.969, 0.8302], ["C", "2i", 0.1475, 0.4292, 0.2017], ["C", "2i", 0.2339, 0.8684, 0.0327], ["C", "2i", 0.2372, 0.9909, 0.9579], ["C", "2i", 0.2409, 0.7664, 0.5228], ["C", "2i", 0.3644, 0.8827, 0.1707], ["C", "2i", 0.3672, 0.5212, 0.7792], ["C", "2i", 0.4498, 0.6175, 0.3871], ["H", "2i", -0.0103, 0.0528, 0.6492], ["H", "2i", 0.0658, 0.2176, 0.8054], ["H", "2i", 0.0913, 0.7589, 0.5098], ["H", "2i", 0.132, 0.4166, 0.3961], ["H", "2i", 0.133, 0.5204, 0.1372], ["H", "2i", 0.2281, 0.1201, 0.7168], ["H", "2i", 0.2443, 0.4594, 0.7007], ["H", "2i", 0.2937, 0.8888, 0.5138], ["H", "2i", 0.2888, 0.883, 0.2525], ["H", "2i", 0.3058, 0.752, 0.6271], ["H", "2i", 0.333, 0.1039, 1.0004], ["H", "2i", 0.3311, 0.2728, 0.2646], ["H", "2i", 0.3504, 0.6544, 0.8182], ["H", "2i", 0.3867, 0.4627, 0.8683], ["H", "2i", 0.4453, 0.7732, 0.1654], ["H", "2i", 0.4587, 0.9975, 0.2029], ["N", "2i", 0.0111, 0.1694, 0.219], ["N", "2i", 0.1112, 0.7302, 0.9829], ["N", "2i", 0.1262, 0.5096, 0.3425], ["N", "2i", 0.2793, 0.6303, 0.4136], ["N", "2i", 0.3275, 0.3607, 0.2061], ["N", "2i", 0.4721, 0.488, 0.2812], ["S", "2i", 0.3721, 0.237, 0.518]], "relaxed_in": "r²SCAN+rVV10", "starting_structure": "a measured one from the Crystallography Open Database"}, "values": {"filled_shells": {"C 2p": {"electrons_per_atom": 2.6, "centre_eV": -5.78, "lower_mark_eV": -9.1, "upper_mark_eV": -2.9}, "H 1s": {"electrons_per_atom": 0.6, "centre_eV": -5.79, "lower_mark_eV": -9.2, "upper_mark_eV": -3.4}, "N 2p": {"electrons_per_atom": 3.4, "centre_eV": -4.96, "lower_mark_eV": -9.9, "upper_mark_eV": -1.0}, "S 3p": {"electrons_per_atom": 4.4, "centre_eV": -1.26, "lower_mark_eV": -5.0, "upper_mark_eV": -0.1}}, "shares_within_0.3_eV_of_the_valence_band_top_percent": {"S 3p": 64, "N 2p": 28, "C 2p": 3, "H 1s": 2, "the rest": 3}, "shares_within_0.3_eV_of_the_conduction_band_bottom_percent": {"C 2p": 61, "N 2p": 27, "H 1s": 6, "the rest": 5}, "shares_of_the_highest_filled_state_percent": {"S 3p": 59, "N 2p": 33, "C 2p": 3, "H 1s": 2, "the rest": 3}, "shares_of_the_lowest_empty_state_percent": {"C 2p": 57, "N 2p": 30, "H 1s": 8, "the rest": 6}}, "ground_state": {"method": "r²SCAN+rVV10", "program": "our DFT code", "energy_above_hull_meV_per_atom": 222, "magnetic_order": "none"}, "notes_on_the_results": {"notes": ["The remaining notes are on the crystal's structure and ground state.", "Its volume ends 9% smaller than in the measured structure from which it began. The calculation leaves out thermal and zero-point expansion."]}, "run_times": {"this_property": ["Our DFT code, r²SCAN+rVV10 single point with density of states (66 atoms, 48 k-points, 336-point k-mesh for the density of states): 2.2 min on 16 vCPUs (AMD EPYC)."]}}